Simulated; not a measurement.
{"formula": "MnAlBr6", "space_group": "C2/m", "property": "orbital make-up of the electronic states", "method": {"name": "r²SCAN+U+rVV10 (U = 1.7 eV on Mn), with Löwdin's projections of the states", "program": "our DFT code", "known_error": "In our tests on eleven compounds of Cr to Ni, VASP's U, which acts on other orbitals than our DFT code's, gave the d states 1 to 9 points more of the valence edge, in one made the lowest empty state another band's, and moved the d states' centre up by up to 0.4 eV and the anion's p down by up to 0.6 in the five where those were compared, while another choice of orbitals often changes a share by 10 to 60% of itself."}, "notes": ["Our DFT code projects the states on free atoms' orbitals, made orthogonal by Löwdin's method, and our own script averages over energy, so counts and shares are approximate.", "A shell's centre is the mean energy of the middle 80% of its filled states, over all its element's atoms, and its marks are the means around their 10% and 90% points. Its count includes its share of the bonds, so a formally empty shell has one too.", "Energies are from the valence-band top, and states are counted down to −12 eV, or −17 for Al 3p and Br 4p. A shell may have gaps between its marks, so its centre is a mean and needn't be a level. Weight in a distant band can pull a mark far out, and the centre too.", "The U lowers the filled states of the shell that it acts on and raises the empty ones, so these figures depend on its size.", "The shares of the highest filled and the lowest empty state are means over any states that are degenerate with them. Those within 0.3 eV can differ, since a flatter band nearby can outweigh that state.", "The rest of the states lies in shells that aren't named, such as most elements' outer s, or in no orbital, as between the atoms. Most metals' empty p shells aren't projected on, so their neighbours' counts and shares take in part of that weight.", "These states are calculated without spin–orbit coupling, which would split Br 4p.", "The remaining notes are on the crystal's structure and ground state.", "In our tests on five chlorides and bromides, the gap in r²SCAN with a U was up to 1.5 eV too narrow.", "r²SCAN+U+rVV10 can choose the wrong magnetic order, or give one to a crystal that really has none."], "caution": "The crystal's structure or ground state is in some doubt; see the notes after the results.", "structure": {"cell": {"a": 6.558, "b": 11.094, "c": 6.277, "beta": 85.24}, "sites": [["Mn", "2a", 0, 0, 0], ["Al", "2c", 0, 0, 0.5], ["Br", "4i", 0.3122, 0, 0.2591], ["Br", "8j", 0.1458, 0.1549, 0.7429]], "relaxed_in": "r²SCAN+U+rVV10 (U = 1.7 eV on Mn)", "starting_structure": "a calculated one from the Alexandria database"}, "values": {"filled_shells": {"Mn 3d": {"electrons_per_atom": 5.2, "centre_eV": -3.91, "lower_mark_eV": -4.8, "upper_mark_eV": -1.8}, "Al 3p": {"electrons_per_atom": 1.7, "centre_eV": null, "lower_mark_eV": null, "upper_mark_eV": -2.6}, "Br 4p": {"electrons_per_atom": 5.3, "centre_eV": -2.01, "lower_mark_eV": -4.2, "upper_mark_eV": -0.5}}, "shares_within_0.3_eV_of_the_valence_band_top_percent": {"Br 4p": 90, "Mn 3d": 9, "the rest": 1}, "shares_within_0.3_eV_of_the_conduction_band_bottom_percent": {"Br 4p": 71, "Mn 3d": 27, "the rest": 1}, "shares_of_the_highest_filled_state_percent": {"Br 4p": 84, "Mn 3d": 15, "the rest": 1}, "shares_of_the_lowest_empty_state_percent": {"Br 4p": 72, "Mn 3d": 27, "the rest": 1}}, "ground_state": {"method": "r²SCAN+U+rVV10", "program": "our DFT code", "energy_above_hull_meV_per_atom": 86, "magnetic_order": "antiferromagnetic"}, "notes_on_the_results": {"notes": ["Part of Al 3p lies far down, among the s bands, which pull its lower mark down to −14.6 eV, and can pull its centre too, which comes out at −7.69 eV, so neither is given as a value.", "The remaining notes are on the crystal's structure and ground state.", "The crystal's relaxation moved far from the starting structure.", "The electrons with a U may settle in several states, and this is the lowest that a search found in this cell."]}, "run_times": {"this_property": ["Our DFT code, r²SCAN+U+rVV10 single point with density of states (16 atoms, 80 k-points, 441-point k-mesh for the density of states, spin-polarised): 72 s on 16 vCPUs (Intel Xeon)."]}}